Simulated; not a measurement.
{"formula": "NbPd2", "space_group": "Immm", "property": "electric field gradients and quadrupole couplings", "method": {"name": "r²SCAN", "program": "dft", "known_error": "In our tests on 74 crystals, 83 quadrupole couplings of various elements lay typically 10% from the measured ones, and within 25% four times in five, though small ones can be far off."}, "notes": ["The gradients are for atoms at rest. Vzz is the tensor's principal value of largest size. A coupling is the size of eQVzz/h, for the isotope's tabulated quadrupole moment Q (Stone, IAEA, INDC(NDS)-0833, 2021)."], "structure": {"cell": {"a": 2.827, "b": 3.93, "c": 8.41}, "sites": [["Nb", "2a", 0, 0, 0], ["Pd", "4i", 0, 0, 0.3336]], "relaxed_in": "r²SCAN", "starting_structure": "a calculated one from the Materials Project"}, "values": {"sites": {"Nb": {"Vzz_1e21_V_per_m2": -3.63, "asymmetry": 0.77, "Vzz_axis": "along b", "isotope": "93Nb", "quadrupole_coupling_size_MHz": 28.1, "highest_NQR_line_MHz": 4.44}, "Pd": {"Vzz_1e21_V_per_m2": null}}}, "ground_state": {"method": "r²SCAN", "program": "dft", "energy_above_hull_meV_per_atom": 0, "magnetic_order": "none"}, "notes_on_the_results": {"notes": ["In 10²¹ V/m², Vzz comes out as +4.14 (asymmetry 0.72) at Pd. That isn't given as a value, since it's what is left of large parts that cancel, on which our codes have disagreed.", "By Löwdin's projections, Nb's d orbitals hold 4.19 electrons, and dxy + dx²−y² − (dxz + dyz)/2 − dz² is +0.07, with z along the axis of Vzz. These counts move charge from anions to cations, so they compare only between sites with like neighbours, and to about 0.03 electron. A positive imbalance makes Vzz more positive, but uneven p orbitals, which aren't counted, often outweigh it."]}, "run_times": {"this_property": ["r²SCAN single point with electric field gradients (3 atoms, 21,952 k-points): 17 s on 16 vCPUs (AMD EPYC).", "r²SCAN single point with electric field gradients (3 atoms, 8,232 k-points): 15 s on 4 vCPUs (AMD EPYC).", "r²SCAN single point (3 atoms, 4,608 k-points): 13 s on 4 vCPUs (AMD EPYC).", "Together these used 6.4 vCPU-minutes."]}}